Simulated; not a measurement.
{"formula": "TlDyIn2Cl6", "space_group": "R3", "property": "effective masses", "method": {"name": "r²SCAN+rVV10 without spin–orbit coupling or phonons, as the bare bands' conductivity masses, averaged over each edge's carriers at 300 K", "program": "Our DFT code and BoltzTraP2 26.3.1"}, "notes": ["A carrier's mass is the harmonic mean over directions.", "The distance to the next band is the least at one k-point, among the states within 0.1 eV of the edge.", "Spin–orbit coupling on its heavy atoms can change the masses markedly.", "Real 4f levels, which are left out, can lie within the gap, and then take the place of a band edge.", "Coordinates of k are in the reciprocal axes of the conventional cell.", "The remaining notes are on the crystal's structure and ground state.", "Dy is calculated as trivalent, with its 4f electrons held in the core, so their moment and levels are left out. Its PAW file is pslibrary's, regenerated with an added f projector that was set by agreement with VASP.", "The gap in r²SCAN+rVV10 is usually too narrow, but the 4f levels that are left out, above all Pr's and Tb's, can really lie inside a wide gap, and make the real one narrower still.", "With spin–orbit coupling a gap in r²SCAN+rVV10 is usually too narrow, so it needn't be nearer the real one than the gap without.", "The ground state's values with spin–orbit coupling are our DFT code's without it, plus the changes that VASP finds in r²SCAN, since our DFT code can't add it with our PAW files that hold 4f electrons in the core."], "caution": "Some of these results are doubtful; see the notes after them.", "values": {"electron_mass_mₑ": 1.1, "electron_masses_by_direction_mₑ": {"in the ab plane": 1.7, "along c": 0.67}, "electron_density_of_states_mass_mₑ": 3.8, "effective_density_of_conduction_states_at_300_K_per_cm3": 1.9e+20, "conduction_bottom_at": "near k = (0.44, −0.22, 1.33)", "distance_to_the_next_conduction_band_eV": 0.45, "hole_mass_mₑ": 3.0, "hole_masses_by_direction_mₑ": {"in the ab plane": 3.9, "along c": 2.1}, "hole_density_of_states_mass_mₑ": 2.8, "effective_density_of_valence_states_at_300_K_per_cm3": 1.2e+20, "valence_top_at": "zone-boundary point k = (0, 0, 1.5)", "distance_to_the_next_valence_band_eV": 0.3}, "structure": {"cell": {"a": 7.967, "c": 16.442}, "sites": [["Tl", "3a", 0, 0, 0], ["Dy", "3a", 0, 0, 0.4684], ["In", "3a", 0, 0, 0.2279], ["In", "3a", 0, 0, 0.748], ["Cl", "9b", 0.0208, 0.4167, 0.2124], ["Cl", "9b", 0.0817, 0.6673, 0.0291]], "relaxed_in": "r²SCAN+rVV10", "starting_structure": "a calculated one from the Alexandria database"}, "ground_state": {"method": "r²SCAN+rVV10", "program": "our DFT code", "energy_above_hull_meV_per_atom": 57, "magnetic_order_without_4f_moments": "none"}, "notes_on_the_results": {"notes": ["The remaining notes are on the crystal's structure and ground state.", "The crystal's relaxation moved far from the starting structure.", "The ground state's band edges weren't searched for again with spin–orbit coupling, so its gap with that may be too wide."], "on_the_method": {"known_error": "We have no test on bands as narrow as its holes', whose masses depend strongly on the functional, and whose real carriers often hop as small polarons."}}, "run_times": {"this_property": ["Our DFT code, r²SCAN+rVV10 single point with band energies, 2 runs (10 atoms, 50 k-points): 13 s (bands at 1 k-point) and 18 s (bands at 30 k-points) on 4 vCPUs (Intel Xeon).", "Our DFT code, r²SCAN+rVV10 single point with band energies, 4 runs (10 atoms, 50 k-points): from 49 s (bands at 249 k-points) to 57 s (bands at 320 k-points) on 16 vCPUs (Intel Xeon), summing to 3.5 min.", "BoltzTraP2, band interpolation and Boltzmann transport (10 atoms, 4 bands, 465 irreducible k-points): 5 s on 4 vCPUs (AMD EPYC).", "Together these used 59 vCPU-minutes."]}}